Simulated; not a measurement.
{"step": "CHCHCHCHCHO* → CHCHCHCHCO* + H*", "face": "Rh(111)", "about": "Part of a network of reactions for the thermal atomic layer deposition of Rh on itself. The slab was cut from the crystal at rev-vdW-DF2's lattice (a = 3.811 Å), and is 6.6 Å thick, with its lowest 50% of atoms held. In rev-vdW-DF2's tests of this slab with Cl, CO and an adatom, a finer k-mesh than the energies' moved an energy of adsorption by up to 0.01 eV (0.6%), a wider cell (where the site was the same) by 0.04 eV (2.1%), and more held layers by 0.06 eV (3.0%), where the percentages are of those energies' mean size. The clean slab has no moment in rev-vdW-DF2, but r²SCAN+rVV10 has a magnetic state that is 3 meV an atom lower, which isn't used.", "method": "Plane-wave PAW DFT in our DFT code. rev-vdW-DF2 made the structures and vibrations, from starts that learned potentials proposed, and r²SCAN+rVV10, optB88-vdW and RPBE are single points on those structures. optB88-vdW is close kin to rev-vdW-DF2, so their agreement shows little, and RPBE has no dispersion, so it binds large fragments too weakly. A star marks what is adsorbed. Each fragment is alone in its cell on a clean face, where a film that grows is crowded and rough. Energies are electronic, with no zero-point energy unless they say so. The slab is Rh64, with its lowest 32 atoms held, in a cell of 1.01 nm² by 22.5 Å, with a dipole correction. Its k-mesh is 2×2 shifted for structures and 3×3 shifted for energies, which are extrapolated from a Gaussian smearing of 0.2 eV. Each energy had a search for lower electronic states. rev-vdW-DF2's also tested for a magnet, and the other methods have spin only where it found one. Wavenumbers are with the slab held still, so by the reduced mass the stretch of a bond to one of its atoms is too low, by up to about half where that atom is much the lighter. Reactants and products are each at their lowest found, and apart, from runs that aren't among those timed here. Atoms count as bonded within 1.22 times the sum of their covalent radii plus 0.1 Å, and hollows of different stacking aren't told apart.", "search": "The learned potential PET-MAD began 18 scans and 40 guesses with the bonds half made, and refined the lowest, which it also tried at 24 other places. Another learned potential climbed from 32 copies of the lowest tops. DFT tried 3 of the lowest paths, and a lower one may exist. Moves between sites and conformers are taken to be faster than the step. One calculator jumped between all these structures, which is the likely cause of any warning on its trajectory's energy.", "known_errors": ["Against 15 barriers of small molecules on Ru, Rh, Ir and NiAl, derived from measurements (three are those of functionals that match molecular beams, one of them RPBE), the mean absolute error was 0.41 eV (46% of the mean size) in rev-vdW-DF2, 0.50 (55%) in r²SCAN+rVV10, 0.35 (39%) in optB88-vdW and 0.16 (18%) in RPBE. On average rev-vdW-DF2 put the 7 from the gas 0.56 eV (77%) too low, the 5 splittings on the surface 0.29 eV (31%) too low and the 3 recombinations 0.28 eV (22%) too high. In rev-vdW-DF2, 29 differences between them of over 0.2 eV (0.87 on average) were 58% off, and 86% had the right sign. So rev-vdW-DF2 missed our pass mark (0.2 eV and 25%, with differences under 50% off and 85% right in sign). RPBE met it. Trends between faces are barely tested. No measured case had a halogen, a precursor or a large ligand, or was on Mo or a silicide.", "A random 162 steps were searched again on PET-MAD alone, about three times as hard and from another seed. In rev-vdW-DF2 its top was over 0.1 eV lower (about 14% of a typical barrier) in 24, and that much higher in 11. Only 10 of the lower ones were converged saddles that lead to the products, and those were at most 0.5 eV lower.", "As a test of the program alone, VASP made r²SCAN+rVV10 single points on the same structures for 1099 steps of smaller fragments without spin. Its barriers differed from our DFT code's by a mean 0.004 eV (0.6% of their mean size), and by at most 0.03."], "outcome": "The top is a saddle that was converged on DFT's forces, with a negative curvature along its mode. DFT relaxations from its two sides gave the structures before and after it. Those could stop at 0.05 eV/Å, so either may be a shelf and no true minimum.", "top_above_the_reactants_eV": {"rev-vdW-DF2": 0.36, "r²SCAN+rVV10": 0.35, "optB88-vdW": 0.44, "RPBE": 0.35, "range": "0.09 eV, 24% of their mean size (0.09 eV without RPBE)"}, "reaction_energy_eV": {"rev-vdW-DF2": -0.44, "r²SCAN+rVV10": -0.47, "optB88-vdW": -0.35, "RPBE": -0.46, "range": "0.12 eV, 28% of their mean size (0.12 eV without RPBE)", "signs": "agree"}, "rates": {"about": "By transition-state theory, at kT/h over the highest in free energy of the top and the two sides, with no tunnelling, diffusion or count of equivalent paths. Where two fragments meet, a constant is per site, and is to be multiplied by both coverages. The adsorbate's atoms vibrate harmonically on a rigid slab, with imaginary modes and those under 50 cm⁻¹ raised to that, which understates the entropy of what is loosely bound.", "°C": [200, 300, 400], "forward": {"rev-vdW-DF2_zero_point_change_to_the_top_eV": -0.15, "rev-vdW-DF2_prefactor_over_the_top_at_300_°C_per_s": "8.2e+12", "log10_rate_constant_per_s": {"rev-vdW-DF2": [10.7, 11.1, 11.4], "r²SCAN+rVV10": [10.8, 11.2, 11.5], "optB88-vdW": [9.8, 10.4, 10.8], "RPBE": [10.8, 11.2, 11.5], "range": [1.0, 0.8, 0.7], "range_without_RPBE": [1.0, 0.8, 0.7]}}, "backward": {"rev-vdW-DF2_zero_point_change_to_the_top_eV": -0.02, "rev-vdW-DF2_prefactor_over_the_top_at_300_°C_per_s": "1.0e+13", "log10_rate_constant_per_s": {"rev-vdW-DF2": [4.6, 6.1, 7.2], "r²SCAN+rVV10": [4.5, 6.0, 7.1], "optB88-vdW": [4.7, 6.2, 7.3], "RPBE": [4.6, 6.1, 7.2], "range": [0.2, 0.2, 0.2], "range_without_RPBE": [0.2, 0.2, 0.2]}}}, "in_rev-vdW-DF2": {"apart": {"CHCHCHCHCHO*": "C to 2 Rh; C to 1 Rh (×4); O to 2 Rh", "CHCHCHCHCO*": "C to 2 Rh; C to 1 Rh (×3); C to 3 Rh; O to 1 Rh", "H*": "H to 3 Rh"}, "along_the_path": {"before": {"eV_against_the_top_on_the_structures_mesh": -0.11, "parting_C9–H10_Å": 1.17, "bonded": "C to 2 Rh; C to 1 Rh (×3); C to 3 Rh; H to 1 Rh; O to 1 Rh"}, "top": {"eV_against_the_top_on_the_structures_mesh": 0.0, "parting_C9–H10_Å": 1.49, "bonded": "C to 2 Rh; C to 1 Rh (×3); C to 3 Rh; H to 1 Rh; O to 1 Rh"}, "after": {"eV_against_the_top_on_the_structures_mesh": -0.55, "parting_C9–H10_Å": 3.0, "bonded": "C to 2 Rh; C to 1 Rh (×3); C to 3 Rh; H to 3 Rh; O to 1 Rh"}}, "at_the_top": {"bonds_to_the_slab_Å": {"C1–Rh(s)": [2.01, 2.09], "C3–Rh(s)": [2.28], "C5–Rh(s)": [2.14], "C7–Rh(s)": [2.16], "C9–Rh(s)": [2.13, 2.3, 2.48], "H10–Rh(s)": [1.65], "O11–Rh(s)": [2.11]}, "own_bonds_Å": {"C1–C3": 1.45, "C3–C5": 1.42, "C5–C7": 1.48, "C7–C9": 1.45, "C9–O11": 1.28}, "bader_charge_e": -0.61, "bader_charges_e": {"C1": -0.23, "C3": -0.07, "C5": -0.06, "C7": -0.06, "C9": 0.6, "O11": -1.02}, "work_function_eV": {"clean": 5.43, "with_it": 4.81}, "d_band_centre_of_the_bonded_atoms_when_clean_eV": -1.77, "largest_move_of_a_slab_atom_Å": 0.14, "wavenumbers_cm-1": "657i 132 174 193 297 324 328 382 398 456 503 543 587 635 678 720 766 813 908 932 1027 1046 1107 1190 1221 1355 1391 1405 1781 2948 2985 3011 3015", "structure_Å": "C1 0.00 0.00 1.64; H2 0.69 0.51 2.33; C3 -1.33 -0.33 2.13; H4 -1.87 0.48 2.64; C5 -1.96 -1.60 2.18; H6 -2.95 -1.60 2.64; C7 -1.30 -2.92 2.11; H8 -0.43 -3.14 2.75; C9 -2.17 -4.02 1.74; H10 -3.59 -3.57 1.77; O11 -2.05 -5.25 2.08; Rh(s) 0.68 -1.10 0.10; Rh(s) -0.66 1.23 0.09; Rh(s) -2.12 -1.06 0.12; Rh(s) -0.71 -3.39 0.08; Rh(s) -2.04 -5.83 0.05; Rh(s) -3.44 -3.47 0.13"}}, "run_times": ["a search for a fragment's poses with the learned potential PET-MAD (75 atoms): 434 s on 16 vCPUs (AMD EPYC).", "a search for a step's saddles with the learned potential PET-MAD (75 atoms): 592 s on 16 vCPUs (AMD EPYC).", "rev-vdW-DF2 search for a saddle and its ends in our DFT code, with the learned potential PET-MAD choosing the steps, 2 runs (75 atoms): 297 to 416 s each on 16 vCPUs (AMD EPYC).", "rev-vdW-DF2 relaxation of a slab in our DFT code (64 atoms): 27 s on 16 vCPUs (AMD EPYC).", "rev-vdW-DF2 single point on a slab in our DFT code, with a search for lower electronic states, 3 runs (64 to 75 atoms): 21 to 296 s each on 16 vCPUs (AMD EPYC).", "r²SCAN+rVV10 single point on a slab in our DFT code, with a search for lower electronic states, 2 runs (64 to 75 atoms): 103 to 129 s each on 16 vCPUs (AMD EPYC).", "optB88-vdW single point on a slab in our DFT code, with a search for lower electronic states, 2 runs (64 to 75 atoms): 39 to 43 s each on 16 vCPUs (AMD EPYC).", "RPBE single point on a slab in our DFT code, with a search for lower electronic states, 2 runs (64 to 75 atoms): 26 to 37 s each on 16 vCPUs (AMD EPYC).", "searches for saddles and their ends with a learned potential, and not DFT (75 atoms): 15 s on one shared H100.", "rev-vdW-DF2 force constants of an adsorbate by finite differences in our DFT code, 2 runs (75 atoms): 413 to 582 s each on 16 vCPUs (AMD EPYC)."]}